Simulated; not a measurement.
{"formula": "C2H12Fe2N2O10P2", "space_group": "P2_1/c", "property": "altermagnetism and spin splitting", "method": {"name": "r²SCAN+U+rVV10 (U = 2.5 eV on Fe)", "program": "dft", "known_error": "Its classing of a given order agreed with a second analysis for all 137 antiferromagnets in our tests, and r²SCAN overstated the largest splitting by 40% in the one metal that we set against photoemission (Yang et al., arXiv:2405.12575)."}, "notes": ["These values belong to the calculated collinear order, which may well not be the real one, and another order would have others.", "The remaining notes are on the crystal's structure and ground state.", "In our tests on oxides, the gap in r²SCAN with a U missed measured ones by 0.5 eV on average, and was about as often too wide as too narrow.", "r²SCAN+U+rVV10 can choose the wrong magnetic order, or give one to a crystal that really has none."], "caution": "Some of these results are doubtful; see the notes after them.", "values": {"is_altermagnet": true, "largest_spin_moment_within_a_sphere_μB": 4.04, "wave_type": "d", "mean_splitting_in_the_top_1_eV_of_filled_states_eV": 0.033, "mean_splitting_in_the_bottom_1_eV_of_empty_states_eV": 0.007, "largest_splitting_in_those_filled_states_eV": 0.202, "is_clearly_below_other_sorts_of_order": false, "best_other_order_less_best_altermagnet_meV_per_magnetic_atom": 0.0}, "structure": {"cell": {"a": 4.491, "b": 6.125, "c": 18.371, "beta": 94.3}, "sites": [["N", "4e", 0.0557, 0.2344, 0.4524], ["H", "4e", 0.0946, 0.6067, 0.0623], ["H", "4e", 0.1435, 0.2194, 0.9048], ["H", "4e", 0.2198, 0.659, 0.4681], ["H", "4e", 0.221, 0.1751, 0.4897], ["H", "4e", 0.2735, 0.5237, 0.5545], ["H", "4e", 0.3688, 0.614, 0.6897], ["Fe", "4e", 0.0039, 0.6411, 0.2542], ["C", "4e", 0.108, 0.5886, 0.5135], ["P", "4e", 0.4919, 0.1, 0.6539], ["O", "4e", 0.1542, 0.6136, 0.6933], ["O", "4e", 0.2361, 0.1055, 0.7083], ["O", "4e", 0.3211, 0.105, 0.3257], ["O", "4e", 0.3254, 0.6888, 0.3333], ["O", "4e", 0.3588, 0.0832, 0.576]], "relaxed_in": "r²SCAN+U+rVV10 (U = 2.5 eV on Fe)", "starting_structure": "a measured one from the Crystallography Open Database"}, "ground_state": {"method": "r²SCAN+U+rVV10", "program": "dft", "energy_above_hull_meV_per_atom": 60, "magnetic_order": "antiferromagnetic"}, "notes_on_the_results": {"notes": ["In the calculated order, spins are opposed in all of the Fe–Fe pairs at 3.07 Å. The real crystal's pattern can be another.", "It is an altermagnet, of d-wave type. No translation or inversion takes one spin's atoms to the other's, but a twofold screw rotation does. So the two spins' bands are split, with a sign that changes across two surfaces through Γ. Of the orders that were searched, the best that isn't an altermagnet lies within 0.5 meV per Fe of it, which is too close to rank. That compares the best order of each sort on the structure and k-points of the search's rougher runs, and so leaves out what each gains by relaxing. The two oppose about the same shares of the near pairs of spins, so a list of orders by those shares may show them as one. An order that alternates from cell to cell is no altermagnet. For each of the 7 distinct ways to double the cell, the one that is most like this order was also run, with no atom moved from this order's own relaxed structure. The lowest of those, which alternates across the (001) planes, lies within 0.5 meV per Fe of it, which is too close to rank. The energy that is given for the best other order counts the lowest of the doubled cells too.", "The splittings leave out spin–orbit coupling, and are between each band and the same band of the other spin at its k-point. A mean splitting is over a mesh of 251 k-points that is skewed to keep off the planes where symmetry allows no splitting. The largest splitting found in the top 1 eV of the filled states is 0.20 eV, between −1.12 and −0.92 eV from the valence top, at a point near k = (0.36, 0.19, −0.56). Bands are paired in order of energy, which understates a splitting where they cross. Here k is in the reciprocal axes of the conventional cell."]}, "run_times": {"this_property": ["r²SCAN+U+rVV10 single point with band energies (60 atoms, 72 k-points, bands at 125 k-points, spin-polarised): 1.9 min on 16 vCPUs (AMD EPYC).", "r²SCAN+U+rVV10 single point, 8 runs (spin-polarised): from 32 s to 1.9 min (both of those: 120 atoms, 32 k-points) on 16 vCPUs (AMD EPYC), summing to 8.8 min.", "Together these used 2.8 vCPU-hours."]}}